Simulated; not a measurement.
{"formula": "TlCuTeS3", "space_group": "Cmcm", "property": "relaxed structure and formation energy", "method": {"name": "r²SCAN", "program": "our DFT code", "known_error": "On compounds other than oxides and halides in our tests, it missed measured formation enthalpies by 0.06 eV per atom and volumes by 1.6% on average. Its competing phases and elements may have used any of our builds. Put on one zero, their energies agreed within 0.13 meV per atom in nine of ten, but about one magnetic run in fifty ended in another state."}, "notes": ["A learned potential took the relaxation's first steps, and DFT finished it. No distortion of lower symmetry was looked for, except any that an order of spins or orbitals brings, so the crystal may be unstable against one.", "The values with spin–orbit coupling rest on a further run, with no atom moved. All the others leave it out. In our tests on six compounds, our DFT code and VASP differed by 0.01 eV per atom on average in the coupling's effect on the formation energy.", "The hull is built from a list of measured and predicted phases of these elements, in the same method. Most of those were relaxed by a learned potential and then loosely by DFT, which in a few left the potential's cell as it was.", "In our tests the cohesive energies of 22 transition metals missed by 0.4 eV per atom on average, and a compound carries its elements' errors in proportion.", "Without spin–orbit coupling, which lowers free atoms of Tl, Pb, Bi and Po, the cohesive energy is too high.", "The states at the Fermi level are averaged over about 0.1 eV.", "A label such as S1 counts that element's sites, in the structure's order.", "The formation energy is relative to hcp Tl, fcc Cu, trigonal Te and orthorhombic S₈.", "Our list of phases has no other structure of this formula, so none was compared."], "values": {"formation_energy_eV_per_atom": -0.163, "energy_above_hull_meV_per_atom": 76, "cohesive_energy_eV_per_atom": 3.02, "band_gap_eV": 0.0, "states_at_fermi_level_per_eV_per_atom": 0.3, "unenhanced_sommerfeld_coefficient_mJ_per_K2_per_mol_of_atoms": 0.71, "density_g_per_cm3": 5.99, "volume_Å3_per_atom": 22.71, "magnetic_order": "none", "formation_energy_with_spin_orbit_eV_per_atom": -0.134, "band_gap_with_spin_orbit_eV": 0.0, "states_at_fermi_level_with_spin_orbit_per_eV_per_atom": 0.31, "dimensions_of_bonding": 3, "is_polar": false, "nearest_neighbours_Å": {"Cu–S": 2.29, "Te–S": 2.67, "Tl–S": 3.2}, "neighbours": {"Tl": "8 S (2 at 3.20, 2 at 3.39 and 4 at 3.45 Å) and 2 Cu at 3.26 Å [1 more S at 4.04 Å]", "Cu": "4 S (2 at 2.29 and 2 at 2.40 Å) and 2 Tl at 3.26 Å [CuS₄, with angles of 101, 107 and 142°]", "Te": "6 S (4 at 2.67 and 2 at 2.70 Å) [TeS₆ octahedron, angles 85 to 95°]", "S1": "2 Cu at 2.40 Å (107° apart), 2 Te at 2.70 Å and 2 Tl at 3.20 Å", "S2": "1 Cu at 2.29 Å, 2 Te at 2.67 Å and 3 Tl (1 at 3.39 and 2 at 3.45 Å)"}, "shortest_distances_of_other_pairs_Å": {"Tl–Tl": 3.87, "Cu–Cu": 3.87}, "lowest_mixture_of_other_formulas": [{"formula": "Tl2TeS3", "space_group": "Pnma", "share_of_atoms": 0.5, "formation_energy_eV_per_atom": -0.284, "structure_is_from": "the Materials Project"}, {"formula": "CuS", "space_group": "R-3m", "share_of_atoms": 0.333, "formation_energy_eV_per_atom": -0.293, "structure_is_from": "our own calculations"}, {"formula": "S", "share_of_atoms": 0.083}, {"formula": "Te", "share_of_atoms": 0.083}], "energy_above_that_mixture_meV_per_atom": 76}, "structure": {"cell": {"a": 3.869, "b": 13.195, "c": 10.675}, "sites": [["Tl", "4c", 0, 0.2756, 0.25], ["Cu", "4c", 0, 0.5769, 0.25], ["Te", "4a", 0, 0, 0], ["S", "4c", 0, 0.9691, 0.25], ["S", "8f", 0, 0.3659, 0.547]], "relaxed_in": "r²SCAN", "before_relaxation": {"source": "a calculated one from the Alexandria database", "space_group": "Cmcm", "cell": {"a": 3.906, "b": 13.236, "c": 10.77}, "sites": [["Tl", "4c", 0, 0.2759, 0.25], ["Cu", "4c", 0, 0.5772, 0.25], ["Te", "4a", 0, 0, 0], ["S", "4c", 0, 0.97, 0.25], ["S", "8f", 0, 0.3659, 0.5473]]}}, "notes_on_the_results": {"notes": ["Through its 8 S, Tl shares faces with 2 Tl, edges with 4 Tl, 3 Cu and 6 Te, and corners with 4 Cu and 4 Te. Through its 4 S, Cu shares edges with 3 Tl and 4 Te, and corners with 4 Tl and 2 Cu (Cu–S–Cu 107°). Through its 6 S, Te shares edges with 6 Tl, 4 Cu and 2 Te, and corners with 4 Tl and 2 Te (Te–S–Te 163°).", "The CuS in the mixture lies 8 meV per atom below a measured form, which is in space group P6_3/mmc (COD 9009723).", "No lower state came from starting with parallel spins."]}, "run_times": {"relaxation_and_ground_state": ["The learned potential PET-MAD, first guess at the structure, which DFT may not use (12 atoms): 12 s on 4 vCPUs (AMD EPYC).", "Our DFT code, r²SCAN single point, 4 runs (12 atoms): from 15 s (144 k-points, light settings) to 27 s (144 k-points, spin-polarised, light settings) on 4 vCPUs (Intel Xeon), summing to 94 s.", "Our DFT code, r²SCAN relaxation, 2 runs (12 atoms): 30 s (180 k-points, 7 steps) and 52 s (432 k-points, 6 steps) on 16 vCPUs (Intel Xeon).", "Our DFT code, r²SCAN single point with band energies (12 atoms, 160 k-points, bands at 160 k-points): 24 s on 16 vCPUs (Intel Xeon).", "Our DFT code, r²SCAN single point with density of states (12 atoms, 96 k-points, 768-point k-mesh for the density of states): 16 s on 16 vCPUs (Intel Xeon).", "Our DFT code, r²SCAN+SOC single point with density of states (12 atoms, 96 k-points, 768-point k-mesh for the density of states): 59 s on 16 vCPUs (Intel Xeon).", "Together these used 55 vCPU-minutes."]}}